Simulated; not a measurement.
{"subject": "A step of wet etching: the Si–N bond of SiF₃–NHSiH₃, attacked in water by OH⁻, with 6 further water molecules", "context": "The cluster is a free molecule that stands for one site of silicon nitride, with no lattice to hold it. The etchant is met in TMAH, KOH and ammonia baths. Clusters and etchants are crossed systematically, so this needn't be a workable etch, and one step's rate isn't a film's etch rate.", "cluster_smiles": "F[Si:1](F)(F)[NH:2][SiH3]", "etchant_smiles": "[OH-:3]", "numbered_atoms": "1 is the centre, 2 leaves it, and 3 or an atom like it attacks. Protons on N, O, S and halogens are free to move, so the names are of the starting forms.", "total_charge": -1, "method": {"search": "A learned potential (OrbMol-v2), with a correction for the solvent that we fitted to DFT, searched at random for the complexes, intermediates and saddles, with protons passing directly or by way of the other molecules. It kept only paths on which the named etchant breaks the named bond, though a water may bind the centre too, and which leave the cluster's other bonds whole. So an attack by another of the molecules, on another bond or on a capping group may be faster. Most of that search ran on a quicker network that we taught to copy the potential, which then refined the lowest. All structures are closed shells, so no path by way of radicals, or of the solid's own electrons and holes, was searched.", "structures_and_vibrations": "B3LYP-D4 in PySCF, in a C-PCM continuum of water with SMD's radii (but at least 2 Å for metals), then converged the lowest candidates, followed each saddle downhill to both its ends by relaxations in short steps, and gave the vibrations, by differences of its forces. Its basis is def2-SVP on H to F, and def2-TZVP on heavier atoms without the main groups' f functions, with diffuse functions on N, chalcogens and halogens. Every structure, vibration and energy here is from DFT or beyond. ", "energies": "Final energies are single points by PySCF, in the def2-TZVPD basis with density fitting, in SMD's continuum of water at 25 °C, with SMD18's radii for Br and I and at least 2 Å for each metal. Elements past Kr have def2's scalar-relativistic core potentials, and there is no other relativity, no spin–orbit coupling and no counterpoise correction. The second continuum is C-PCM, with 1.2 times the van der Waals radii (1.32 Å for H, and at least 2.4 Å for metals) and no surface tensions. The values in a vacuum are on the same structures. There most ions with two or more negative charges don't bind their last electrons, which only the basis holds in. CCSD(T) is a composite estimate of its basis limit in a vacuum, with ωB97M-V's solvation energy added: Hartree–Fock in quadruple zeta, MP2's correlation extrapolated from triple and quadruple zeta (both by PySCF), and Psi4's DLPNO-CCSD(T) less its local MP2 in triple zeta, with its normal cut-offs, but for a tight one on pairs and looser ones on triples. The bases are jun-cc-pV(n+d)Z for H, B to F and Al to Cl, cc-pwCVnZ for the d block, and aug-cc-pwCVnZ less its highest diffuse shell for the heavier p block, with core potentials from Cu on. The d block's outer cores and the heavier p block's d shells are correlated, and other cores are frozen. On 14 small reactions of ours, the local approximation was 0.014 eV (0.6% of their mean size) from canonical CCSD(T) on average, and at most 0.04 eV (3%), and bound every complex a little too weakly.", "charges_and_bond_orders": "Charges, Wiberg's bond orders (both in intrinsic atomic orbitals) and frontier levels are ωB97M-V's in SMD. Atoms are numbered by their lines in that point's own structure, and angles are in degrees.", "free_energies": "A free energy adds to each method's energy the zero-point and thermal terms of a rigid rotor and harmonic oscillator, with Grimme's free-rotor entropy for soft modes, at 1 mol/L. Each state is the lowest arrangement that was found for it, with no symmetry number or entropy of conformers, so values are for one bond. Changes of conformer and of hydrogen bonds, the moves of protons away from an intermediate's centre or within the reactants' and products' complexes, and a metal's uptake of water are all taken to be fast.", "barriers_and_rates": "The barrier is the largest rise in free energy along the path, from the separate reactants, their complex, or any intermediate that is reached before that rise's top. B3LYP-D4, with estimated thermal terms, judges which minima off the path are so reached. But where such a minimum seemed deep enough to raise the barrier, and its way in lay within about 30 kJ/mol of that top, ωB97M-V at 25 °C settles it for all methods. Every method's barrier is along the path that is lowest by ωB97M-V, which needn't be its own lowest. Rates are Eyring's, with no tunnelling or recrossing. The continuum is that of pure water at 25 °C at every temperature, which is a rough stand-in for a hot or concentrated bath, and its own entropy is counted in the energy. Bringing molecules together costs a gas's entropy here, so a barrier from the separate reactants probably grows too fast with temperature, by roughly 15 kJ/mol in 100 K, and these rates give no reliable activation energy."}, "known_errors": "These calculations missed their check against measurements, in every method. On 31 measured rates of molecules in water, ωB97M-V's barriers are 13 kJ/mol (17%) off on average, which is over a hundredfold in rate. It orders 49 of 53 clearly different pairs of molecules' rates rightly, but its differences are about as far off as the measured ones are large. Against 19 etch rates of Si, Ge and their compounds, each taken as one site's barrier, it's 27 kJ/mol (30%) off, and orders only 16 of 21 clear pairs rightly, so it doesn't predict selectivities. Its 22 activation energies are 30 kJ/mol (51%) too low on average. No molecule tested an oxidation, fluoride's attack on Si, or any bond of Si or Ge but Si–O, and nothing tested HfO₂, ZrO₂, a low-k film or any III–V compound but AlN. For Si–N bonds, ωB97M-V's barriers are 38 kJ/mol (40%) too low on average against six etch rates of silicon nitride, and they wrongly make it faster than silica in dilute HF. Water's own path also runs in such a bath, so a barrier above water's doesn't mean that this etchant slows the step. In our own tests, three new searches in place of the one, with an earlier and less thorough way of following them up, moved 102 barriers by 4 kJ/mol (6%) on average, 13 of them by over 10, and by at most 26. Converging and vibrating the structures again in a triple-zeta basis on every atom moved 21 smaller cases' barriers by 1.2 kJ/mol (1.4%) on average, and by at most 4. The forces leave out the grid's response. Adding it, on a finer grid, moved 34 structures' free energies by 0.3 kJ/mol on average (0.4% of a typical barrier), and by at most 3.", "separate_reactants": {"about": "The zero of every level is the cluster alone at 1 mol/L, and the etchant together with its waters at 1 mol/L, each in the continuum. The etchant's waters are arranged as in a further search, for forms with fewer hydrogen bonds, whose softer vibrations lower the free energy. ", "cluster": {"centre": "Si2", "centre's_charge": 2.09, "centre's_neighbours": [{"atoms": "Si2–N5", "group": "NH(Si), which leaves", "length_ang": 1.665, "bond_order": 0.86, "charge": -1.22, "hydrogen_bonds_accepted": 0}, {"atoms": "Si2–F1", "group": "F", "length_ang": 1.595, "bond_order": 0.65, "charge": -0.57, "hydrogen_bonds_accepted": 0, "angle_from_the_leaving_atom": 115}, {"atoms": "Si2–F3", "group": "F", "length_ang": 1.59, "bond_order": 0.65, "charge": -0.57, "hydrogen_bonds_accepted": 0, "angle_from_the_leaving_atom": 111}, {"atoms": "Si2–F4", "group": "F", "length_ang": 1.592, "bond_order": 0.65, "charge": -0.57, "hydrogen_bonds_accepted": 0, "angle_from_the_leaving_atom": 113}], "highest_filled_eV": -10.574, "lowest_empty_eV": 0.729, "imaginary_modes_counted_as_real_per_cm": ["52i"]}, "etchant_with_its_waters": {"molecules": "OH⁻ + 6 H₂O", "highest_filled_eV": -10.06}}, "mechanism": "associative: the centre takes a new group, and the bond breaks afterwards", "lowest_path_found": [{"point": "the reactants' complex", "molecules": "Si₂H₃NF₃⁻ + 7 H₂O", "free_energy_at_25_C_kJ_per_mol": {"ωB97M-V": 16.4, "PBE0-D3(BJ)": 12.1, "r²SCAN-D4": 13.7, "LC-ωPBE-D3(BJ)": 23.6, "ωB97M-V in C-PCM": 16.8}, "energy_without_thermal_terms_by_ωB97M-V_kJ_per_mol": -60.2, "centre": "Si2", "centre's_charge": 1.98, "centre's_neighbours": [{"atoms": "Si2–N5", "group": "N(Si), which leaves", "length_ang": 1.617, "bond_order": 1.07, "charge": -1.4, "hydrogen_bonds_accepted": 2}, {"atoms": "Si2–F1", "group": "F", "length_ang": 1.619, "bond_order": 0.6, "charge": -0.57, "hydrogen_bonds_accepted": 1, "angle_from_the_leaving_atom": 113}, {"atoms": "Si2–F3", "group": "F", "length_ang": 1.614, "bond_order": 0.62, "charge": -0.59, "hydrogen_bonds_accepted": 0, "angle_from_the_leaving_atom": 118}, {"atoms": "Si2–F4", "group": "F", "length_ang": 1.615, "bond_order": 0.61, "charge": -0.59, "hydrogen_bonds_accepted": 0, "angle_from_the_leaving_atom": 118}]}, {"point": "saddle 1", "what": "Between the two ends of its descents, Si2–O11 forms and H23 moves from O11 to O9.", "unstable_mode_per_cm": "42i", "that_mode_mostly_changes": ["Si2–O11"], "free_energy_at_25_C_kJ_per_mol": {"ωB97M-V": 38.0, "PBE0-D3(BJ)": 37.5, "r²SCAN-D4": 33.0, "LC-ωPBE-D3(BJ)": 42.4, "ωB97M-V in C-PCM": 36.3}, "energy_without_thermal_terms_by_ωB97M-V_kJ_per_mol": -31.5, "centre": "Si2", "centre's_charge": 2.06, "centre's_neighbours": [{"atoms": "Si2–N5", "group": "NH(Si), which leaves", "length_ang": 1.671, "bond_order": 0.84, "charge": -1.21, "hydrogen_bonds_accepted": 0}, {"atoms": "Si2–F1", "group": "F", "length_ang": 1.59, "bond_order": 0.65, "charge": -0.56, "hydrogen_bonds_accepted": 0, "angle_from_the_leaving_atom": 116}, {"atoms": "Si2–F3", "group": "F", "length_ang": 1.594, "bond_order": 0.65, "charge": -0.57, "hydrogen_bonds_accepted": 0, "angle_from_the_leaving_atom": 116}, {"atoms": "Si2–F4", "group": "F", "length_ang": 1.597, "bond_order": 0.64, "charge": -0.57, "hydrogen_bonds_accepted": 0, "angle_from_the_leaving_atom": 109}, {"atoms": "Si2–O11", "group": "OH₂", "length_ang": 2.987, "bond_order": 0.05, "charge": -0.8, "hydrogen_bonds_accepted": 1, "angle_from_the_leaving_atom": 72}], "other_changing_bonds": [{"atoms": "O9–H23", "length_ang": 1.55, "bond_order": 0.2}, {"atoms": "O11–H23", "length_ang": 1.027, "bond_order": 0.66}]}, {"point": "intermediate 1", "what": "an adduct", "molecules": "Si₂H₅NOF₃⁻ + 6 H₂O", "free_energy_at_25_C_kJ_per_mol": {"ωB97M-V": -70.4, "PBE0-D3(BJ)": -64.2, "r²SCAN-D4": -68.6, "LC-ωPBE-D3(BJ)": -63.8, "ωB97M-V in C-PCM": -74.3}, "energy_without_thermal_terms_by_ωB97M-V_kJ_per_mol": -165.0, "centre": "Si2", "centre's_charge": 1.95, "centre's_neighbours": [{"atoms": "Si2–N5", "group": "NH(Si), which leaves", "length_ang": 1.742, "bond_order": 0.72, "charge": -1.19, "hydrogen_bonds_accepted": 1}, {"atoms": "Si2–F1", "group": "F", "length_ang": 1.647, "bond_order": 0.58, "charge": -0.61, "hydrogen_bonds_accepted": 0, "angle_from_the_leaving_atom": 119}, {"atoms": "Si2–F3", "group": "F", "length_ang": 1.75, "bond_order": 0.45, "charge": -0.62, "hydrogen_bonds_accepted": 1, "angle_from_the_leaving_atom": 89}, {"atoms": "Si2–F4", "group": "F", "length_ang": 1.704, "bond_order": 0.5, "charge": -0.66, "hydrogen_bonds_accepted": 0, "angle_from_the_leaving_atom": 91}, {"atoms": "Si2–O12", "group": "OH", "length_ang": 1.667, "bond_order": 0.71, "charge": -0.89, "hydrogen_bonds_accepted": 1, "angle_from_the_leaving_atom": 125}]}, {"point": "saddle 2", "what": "Between the two ends of its descents, Si2–O7 forms.", "unstable_mode_per_cm": "58i", "that_mode_mostly_changes": ["Si2–O7"], "free_energy_at_25_C_kJ_per_mol": {"ωB97M-V": -19.1, "PBE0-D3(BJ)": -7.1, "r²SCAN-D4": -13.6, "LC-ωPBE-D3(BJ)": -11.7, "ωB97M-V in C-PCM": -21.3}, "energy_without_thermal_terms_by_ωB97M-V_kJ_per_mol": -101.8, "centre": "Si2", "centre's_charge": 1.94, "centre's_neighbours": [{"atoms": "Si2–N5", "group": "NH(Si), which leaves", "length_ang": 1.778, "bond_order": 0.67, "charge": -1.18, "hydrogen_bonds_accepted": 1}, {"atoms": "Si2–F1", "group": "F", "length_ang": 1.66, "bond_order": 0.55, "charge": -0.63, "hydrogen_bonds_accepted": 0, "angle_from_the_leaving_atom": 102}, {"atoms": "Si2–F3", "group": "F", "length_ang": 1.695, "bond_order": 0.51, "charge": -0.62, "hydrogen_bonds_accepted": 0, "angle_from_the_leaving_atom": 88}, {"atoms": "Si2–F4", "group": "F", "length_ang": 1.693, "bond_order": 0.54, "charge": -0.63, "hydrogen_bonds_accepted": 0, "angle_from_the_leaving_atom": 162}, {"atoms": "Si2–O7", "group": "OH₂", "length_ang": 2.776, "bond_order": 0.09, "charge": -0.81, "hydrogen_bonds_accepted": 0, "angle_from_the_leaving_atom": 88}, {"atoms": "Si2–O13", "group": "OH", "length_ang": 1.719, "bond_order": 0.62, "charge": -0.89, "hydrogen_bonds_accepted": 1, "angle_from_the_leaving_atom": 90}]}, {"point": "intermediate 2", "what": "an adduct", "molecules": "Si₂H₇NO₂F₃⁻ + 5 H₂O", "free_energy_at_25_C_kJ_per_mol": {"ωB97M-V": -24.8, "PBE0-D3(BJ)": -13.3, "r²SCAN-D4": -23.1, "LC-ωPBE-D3(BJ)": -20.1, "ωB97M-V in C-PCM": -27.3}, "energy_without_thermal_terms_by_ωB97M-V_kJ_per_mol": -117.7, "centre": "Si2", "centre's_charge": 1.9, "centre's_neighbours": [{"atoms": "Si2–N5", "group": "NH(Si), which leaves", "length_ang": 1.822, "bond_order": 0.6, "charge": -1.17, "hydrogen_bonds_accepted": 1}, {"atoms": "Si2–F1", "group": "F", "length_ang": 1.719, "bond_order": 0.5, "charge": -0.65, "hydrogen_bonds_accepted": 0, "angle_from_the_leaving_atom": 176}, {"atoms": "Si2–F3", "group": "F", "length_ang": 1.723, "bond_order": 0.48, "charge": -0.63, "hydrogen_bonds_accepted": 1, "angle_from_the_leaving_atom": 89}, {"atoms": "Si2–F4", "group": "F", "length_ang": 1.709, "bond_order": 0.51, "charge": -0.65, "hydrogen_bonds_accepted": 0, "angle_from_the_leaving_atom": 95}, {"atoms": "Si2–O7", "group": "OH₂", "length_ang": 1.971, "bond_order": 0.35, "charge": -0.71, "hydrogen_bonds_accepted": 0, "angle_from_the_leaving_atom": 92}, {"atoms": "Si2–O13", "group": "OH", "length_ang": 1.743, "bond_order": 0.58, "charge": -0.9, "hydrogen_bonds_accepted": 1, "angle_from_the_leaving_atom": 91}]}, {"point": "saddle 3", "what": "Between the two ends of its descents, H14 moves from O12 to N5 and H29 moves from O13 to O12.", "unstable_mode_per_cm": "1081i", "that_mode_mostly_changes": ["N5–H14", "O12–H14"], "free_energy_at_25_C_kJ_per_mol": {"ωB97M-V": -7.1, "PBE0-D3(BJ)": -5.5, "r²SCAN-D4": -15.6, "LC-ωPBE-D3(BJ)": -10.5, "ωB97M-V in C-PCM": -11.9}, "energy_without_thermal_terms_by_ωB97M-V_kJ_per_mol": -85.1, "centre": "Si2", "centre's_charge": 1.91, "centre's_neighbours": [{"atoms": "Si2–N5", "group": "NH(Si), which leaves", "length_ang": 1.885, "bond_order": 0.52, "charge": -1.07, "hydrogen_bonds_accepted": 1}, {"atoms": "Si2–F1", "group": "F", "length_ang": 1.723, "bond_order": 0.48, "charge": -0.62, "hydrogen_bonds_accepted": 1, "angle_from_the_leaving_atom": 88}, {"atoms": "Si2–F3", "group": "F", "length_ang": 1.699, "bond_order": 0.51, "charge": -0.65, "hydrogen_bonds_accepted": 0, "angle_from_the_leaving_atom": 93}, {"atoms": "Si2–F4", "group": "F", "length_ang": 1.7, "bond_order": 0.52, "charge": -0.65, "hydrogen_bonds_accepted": 0, "angle_from_the_leaving_atom": 175}, {"atoms": "Si2–O7", "group": "OH", "length_ang": 1.75, "bond_order": 0.56, "charge": -0.88, "hydrogen_bonds_accepted": 1, "angle_from_the_leaving_atom": 89}, {"atoms": "Si2–O13", "group": "OH₂", "length_ang": 1.887, "bond_order": 0.41, "charge": -0.72, "hydrogen_bonds_accepted": 0, "angle_from_the_leaving_atom": 90}], "other_changing_bonds": [{"atoms": "N5–H14", "length_ang": 1.299, "bond_order": 0.43}, {"atoms": "O12–H14", "length_ang": 1.22, "bond_order": 0.43}]}, {"point": "intermediate 3", "what": "an adduct", "molecules": "Si₂H₇NO₂F₃⁻ + 5 H₂O", "free_energy_at_25_C_kJ_per_mol": {"ωB97M-V": -73.1, "PBE0-D3(BJ)": -60.1, "r²SCAN-D4": -70.3, "LC-ωPBE-D3(BJ)": -68.8, "ωB97M-V in C-PCM": -74.8}, "energy_without_thermal_terms_by_ωB97M-V_kJ_per_mol": -171.5, "centre": "Si2", "centre's_charge": 1.92, "centre's_neighbours": [{"atoms": "Si2–N5", "group": "NH₂(Si), which leaves", "length_ang": 2.009, "bond_order": 0.39, "charge": -0.93, "hydrogen_bonds_accepted": 0}, {"atoms": "Si2–F1", "group": "F", "length_ang": 1.722, "bond_order": 0.48, "charge": -0.63, "hydrogen_bonds_accepted": 0, "angle_from_the_leaving_atom": 87}, {"atoms": "Si2–F3", "group": "F", "length_ang": 1.718, "bond_order": 0.49, "charge": -0.65, "hydrogen_bonds_accepted": 0, "angle_from_the_leaving_atom": 85}, {"atoms": "Si2–F4", "group": "F", "length_ang": 1.702, "bond_order": 0.52, "charge": -0.65, "hydrogen_bonds_accepted": 0, "angle_from_the_leaving_atom": 175}, {"atoms": "Si2–O7", "group": "OH", "length_ang": 1.758, "bond_order": 0.55, "charge": -0.86, "hydrogen_bonds_accepted": 2, "angle_from_the_leaving_atom": 89}, {"atoms": "Si2–O13", "group": "OH", "length_ang": 1.741, "bond_order": 0.57, "charge": -0.91, "hydrogen_bonds_accepted": 1, "angle_from_the_leaving_atom": 90}]}, {"point": "saddle 4", "what": "Between the two ends of its descents, Si2–N5 breaks.", "unstable_mode_per_cm": "62i", "that_mode_mostly_changes": ["Si2–N5"], "free_energy_at_25_C_kJ_per_mol": {"ωB97M-V": -63.2, "PBE0-D3(BJ)": -48.9, "r²SCAN-D4": -60.0, "LC-ωPBE-D3(BJ)": -52.8, "ωB97M-V in C-PCM": -65.0}, "energy_without_thermal_terms_by_ωB97M-V_kJ_per_mol": -149.3, "centre": "Si2", "centre's_charge": 1.97, "centre's_neighbours": [{"atoms": "Si2–N5", "group": "NH₂(Si), which leaves", "length_ang": 2.926, "bond_order": 0.07, "charge": -1.01, "hydrogen_bonds_accepted": 0}, {"atoms": "Si2–F1", "group": "F", "length_ang": 1.667, "bond_order": 0.56, "charge": -0.62, "hydrogen_bonds_accepted": 0, "angle_from_the_leaving_atom": 73}, {"atoms": "Si2–F3", "group": "F", "length_ang": 1.706, "bond_order": 0.5, "charge": -0.62, "hydrogen_bonds_accepted": 1, "angle_from_the_leaving_atom": 80}, {"atoms": "Si2–F4", "group": "F", "length_ang": 1.691, "bond_order": 0.52, "charge": -0.64, "hydrogen_bonds_accepted": 0, "angle_from_the_leaving_atom": 83}, {"atoms": "Si2–O7", "group": "OH", "length_ang": 1.661, "bond_order": 0.71, "charge": -0.96, "hydrogen_bonds_accepted": 0, "angle_from_the_leaving_atom": 176}, {"atoms": "Si2–O10", "group": "OH", "length_ang": 1.721, "bond_order": 0.61, "charge": -0.85, "hydrogen_bonds_accepted": 2, "angle_from_the_leaving_atom": 76}]}, {"point": "the products' complex", "molecules": "SiH₂O₂F₃⁻ + SiH₅N + 5 H₂O", "free_energy_at_25_C_kJ_per_mol": {"ωB97M-V": -91.4, "PBE0-D3(BJ)": -86.0, "r²SCAN-D4": -92.0, "LC-ωPBE-D3(BJ)": -85.5, "ωB97M-V in C-PCM": -97.5}, "energy_without_thermal_terms_by_ωB97M-V_kJ_per_mol": -180.3, "centre": "Si2", "centre's_charge": 1.99, "centre's_neighbours": [{"atoms": "Si2–N5", "group": "NH₂(Si), which leaves", "length_ang": 3.934, "bond_order": 0, "charge": -1.01, "hydrogen_bonds_accepted": 1}, {"atoms": "Si2–F1", "group": "F", "length_ang": 1.644, "bond_order": 0.58, "charge": -0.61, "hydrogen_bonds_accepted": 0}, {"atoms": "Si2–F3", "group": "F", "length_ang": 1.709, "bond_order": 0.5, "charge": -0.66, "hydrogen_bonds_accepted": 0}, {"atoms": "Si2–F4", "group": "F", "length_ang": 1.722, "bond_order": 0.48, "charge": -0.62, "hydrogen_bonds_accepted": 1}, {"atoms": "Si2–O7", "group": "OH", "length_ang": 1.657, "bond_order": 0.72, "charge": -0.91, "hydrogen_bonds_accepted": 1}, {"atoms": "Si2–O13", "group": "OH", "length_ang": 1.679, "bond_order": 0.68, "charge": -0.89, "hydrogen_bonds_accepted": 1}]}], "barrier": {"at_25_C_kJ_per_mol": {"ωB97M-V": 63.3, "PBE0-D3(BJ)": 58.7, "r²SCAN-D4": 55.0, "LC-ωPBE-D3(BJ)": 53.3, "ωB97M-V in C-PCM": 62.4}, "range_over_the_methods_kJ_per_mol": 10.0, "that_range_as_percent_of_ωB97M-V's_barrier": 16, "by_ωB97M-V_it_runs": "from intermediate 1 to saddle 3", "its_parts_by_ωB97M-V_kJ_per_mol": {"energy_in_a_vacuum": 115.1, "the_continuum": -35.2, "zero_point_energy": -16.6, "thermal_enthalpy": -1.2, "minus_T_times_entropy": 1.2}, "the_same_rise_by_the_structures'_B3LYP-D4_kJ_per_mol": 63.3}, "rates": [{"celsius": 25, "barrier_by_ωB97M-V_kJ_per_mol": 63.3, "log10_of_the_rate_per_second_with_1_mol_per_L_of_etchant": {"ωB97M-V": 1.7, "PBE0-D3(BJ)": 2.5, "r²SCAN-D4": 3.2, "LC-ωPBE-D3(BJ)": 3.5, "ωB97M-V in C-PCM": 1.9}}, {"celsius": 80, "barrier_by_ωB97M-V_kJ_per_mol": 63.6, "log10_of_the_rate_per_second_with_1_mol_per_L_of_etchant": {"ωB97M-V": 3.5, "PBE0-D3(BJ)": 4.1, "r²SCAN-D4": 4.8, "LC-ωPBE-D3(BJ)": 4.8, "ωB97M-V in C-PCM": 3.6}}], "another_path": {"mechanism": "associative: the centre takes a new group, and the bond breaks afterwards", "points": ["the reactants' complex", "saddle 1", "intermediate 1", {"point": "saddle 5", "what": "Between the two ends of its descents, H14 moves from O10 to N5.", "unstable_mode_per_cm": "893i", "that_mode_mostly_changes": ["O10–H14", "N5–H14"], "free_energy_at_25_C_kJ_per_mol": {"ωB97M-V": -6.3, "PBE0-D3(BJ)": -12.2, "r²SCAN-D4": -19.6, "LC-ωPBE-D3(BJ)": -7.4, "ωB97M-V in C-PCM": -12.5}, "energy_without_thermal_terms_by_ωB97M-V_kJ_per_mol": -83.2, "centre": "Si2", "centre's_charge": 1.98, "centre's_neighbours": [{"atoms": "Si2–N5", "group": "NH₂(Si), which leaves", "length_ang": 1.898, "bond_order": 0.52, "charge": -1.05, "hydrogen_bonds_accepted": 0}, {"atoms": "Si2–F1", "group": "F", "length_ang": 1.692, "bond_order": 0.53, "charge": -0.64, "hydrogen_bonds_accepted": 0, "angle_from_the_leaving_atom": 176}, {"atoms": "Si2–F3", "group": "F", "length_ang": 1.647, "bond_order": 0.57, "charge": -0.6, "hydrogen_bonds_accepted": 0, "angle_from_the_leaving_atom": 91}, {"atoms": "Si2–F4", "group": "F", "length_ang": 1.644, "bond_order": 0.58, "charge": -0.6, "hydrogen_bonds_accepted": 0, "angle_from_the_leaving_atom": 88}, {"atoms": "Si2–O7", "group": "OH", "length_ang": 1.655, "bond_order": 0.73, "charge": -0.91, "hydrogen_bonds_accepted": 1, "angle_from_the_leaving_atom": 93}], "other_changing_bonds": [{"atoms": "N5–H14", "length_ang": 1.234, "bond_order": 0.49}, {"atoms": "O10–H14", "length_ang": 1.296, "bond_order": 0.36}]}, {"point": "intermediate 4", "what": "an adduct", "molecules": "Si₂H₆NOF₃ + OH⁻ + 5 H₂O", "free_energy_at_25_C_kJ_per_mol": {"ωB97M-V": -18.2, "PBE0-D3(BJ)": -19.2, "r²SCAN-D4": -27.0, "LC-ωPBE-D3(BJ)": -17.4, "ωB97M-V in C-PCM": -20.1}, "energy_without_thermal_terms_by_ωB97M-V_kJ_per_mol": -101.8, "centre": "Si2", "centre's_charge": 1.98, "centre's_neighbours": [{"atoms": "Si2–N5", "group": "NH₂(Si), which leaves", "length_ang": 1.96, "bond_order": 0.45, "charge": -0.96, "hydrogen_bonds_accepted": 0}, {"atoms": "Si2–F1", "group": "F", "length_ang": 1.68, "bond_order": 0.54, "charge": -0.64, "hydrogen_bonds_accepted": 0, "angle_from_the_leaving_atom": 171}, {"atoms": "Si2–F3", "group": "F", "length_ang": 1.649, "bond_order": 0.56, "charge": -0.59, "hydrogen_bonds_accepted": 1, "angle_from_the_leaving_atom": 86}, {"atoms": "Si2–F4", "group": "F", "length_ang": 1.646, "bond_order": 0.57, "charge": -0.6, "hydrogen_bonds_accepted": 0, "angle_from_the_leaving_atom": 86}, {"atoms": "Si2–O7", "group": "OH", "length_ang": 1.62, "bond_order": 0.81, "charge": -0.96, "hydrogen_bonds_accepted": 0, "angle_from_the_leaving_atom": 95}]}, {"point": "saddle 6", "what": "Between the two ends of its descents, H19 moves from O7 to O8.", "unstable_mode_per_cm": "580i", "that_mode_mostly_changes": ["O8–H19", "O7–H19"], "free_energy_at_25_C_kJ_per_mol": {"ωB97M-V": -23.4, "PBE0-D3(BJ)": -21.8, "r²SCAN-D4": -32.7, "LC-ωPBE-D3(BJ)": -22.0, "ωB97M-V in C-PCM": -24.2}, "energy_without_thermal_terms_by_ωB97M-V_kJ_per_mol": -97.9, "note": "By ωB97M-V, with the thermal terms, it lies under a neighbouring minimum, and so is no barrier from that side.", "centre": "Si2", "centre's_charge": 1.97, "centre's_neighbours": [{"atoms": "Si2–N5", "group": "NH₂(Si), which leaves", "length_ang": 1.98, "bond_order": 0.42, "charge": -0.96, "hydrogen_bonds_accepted": 0}, {"atoms": "Si2–F1", "group": "F", "length_ang": 1.686, "bond_order": 0.54, "charge": -0.64, "hydrogen_bonds_accepted": 0, "angle_from_the_leaving_atom": 171}, {"atoms": "Si2–F3", "group": "F", "length_ang": 1.644, "bond_order": 0.57, "charge": -0.61, "hydrogen_bonds_accepted": 0, "angle_from_the_leaving_atom": 86}, {"atoms": "Si2–F4", "group": "F", "length_ang": 1.648, "bond_order": 0.57, "charge": -0.6, "hydrogen_bonds_accepted": 0, "angle_from_the_leaving_atom": 85}, {"atoms": "Si2–O7", "group": "OH", "length_ang": 1.612, "bond_order": 0.84, "charge": -0.98, "hydrogen_bonds_accepted": 1, "angle_from_the_leaving_atom": 94}], "other_changing_bonds": [{"atoms": "O7–H19", "length_ang": 1.152, "bond_order": 0.48}, {"atoms": "O8–H19", "length_ang": 1.277, "bond_order": 0.37}]}, {"point": "intermediate 5", "what": "an adduct", "molecules": "Si₂H₅NOF₃⁻ + 6 H₂O", "free_energy_at_25_C_kJ_per_mol": {"ωB97M-V": -25.2, "PBE0-D3(BJ)": -21.2, "r²SCAN-D4": -29.2, "LC-ωPBE-D3(BJ)": -19.5, "ωB97M-V in C-PCM": -27.1}, "energy_without_thermal_terms_by_ωB97M-V_kJ_per_mol": -119.6, "centre": "Si2", "centre's_charge": 1.94, "centre's_neighbours": [{"atoms": "Si2–N5", "group": "NH₂(Si), which leaves", "length_ang": 2.038, "bond_order": 0.38, "charge": -0.95, "hydrogen_bonds_accepted": 0}, {"atoms": "Si2–F1", "group": "F", "length_ang": 1.651, "bond_order": 0.57, "charge": -0.6, "hydrogen_bonds_accepted": 0, "angle_from_the_leaving_atom": 84}, {"atoms": "Si2–F3", "group": "F", "length_ang": 1.66, "bond_order": 0.55, "charge": -0.6, "hydrogen_bonds_accepted": 1, "angle_from_the_leaving_atom": 84}, {"atoms": "Si2–F4", "group": "F", "length_ang": 1.694, "bond_order": 0.53, "charge": -0.64, "hydrogen_bonds_accepted": 0, "angle_from_the_leaving_atom": 167}, {"atoms": "Si2–O13", "group": "O", "length_ang": 1.585, "bond_order": 0.95, "charge": -1.09, "hydrogen_bonds_accepted": 2, "angle_from_the_leaving_atom": 93}]}, {"point": "saddle 7", "what": "Between the two ends of its descents, Si2–N5 breaks.", "unstable_mode_per_cm": "178i", "that_mode_mostly_changes": ["Si2–N5"], "free_energy_at_25_C_kJ_per_mol": {"ωB97M-V": -30.8, "PBE0-D3(BJ)": -25.5, "r²SCAN-D4": -33.8, "LC-ωPBE-D3(BJ)": -21.4, "ωB97M-V in C-PCM": -30.2}, "energy_without_thermal_terms_by_ωB97M-V_kJ_per_mol": -120.9, "note": "By ωB97M-V, with the thermal terms, it lies under a neighbouring minimum, and so is no barrier from that side.", "centre": "Si2", "centre's_charge": 1.96, "centre's_neighbours": [{"atoms": "Si2–N5", "group": "NH₂(Si), which leaves", "length_ang": 2.327, "bond_order": 0.24, "charge": -0.97, "hydrogen_bonds_accepted": 0}, {"atoms": "Si2–F1", "group": "F", "length_ang": 1.635, "bond_order": 0.58, "charge": -0.59, "hydrogen_bonds_accepted": 1, "angle_from_the_leaving_atom": 80}, {"atoms": "Si2–F3", "group": "F", "length_ang": 1.672, "bond_order": 0.55, "charge": -0.61, "hydrogen_bonds_accepted": 1, "angle_from_the_leaving_atom": 168}, {"atoms": "Si2–F4", "group": "F", "length_ang": 1.625, "bond_order": 0.6, "charge": -0.59, "hydrogen_bonds_accepted": 0, "angle_from_the_leaving_atom": 81}, {"atoms": "Si2–O7", "group": "O", "length_ang": 1.57, "bond_order": 1.0, "charge": -1.08, "hydrogen_bonds_accepted": 2, "angle_from_the_leaving_atom": 88}]}, "the products' complex"], "barrier_at_25_C_kJ_per_mol": {"ωB97M-V": 64.1, "PBE0-D3(BJ)": 52.0, "r²SCAN-D4": 49.0, "LC-ωPBE-D3(BJ)": 56.4, "ωB97M-V in C-PCM": 61.8}}, "a_third_path": {"mechanism": "associative: the centre takes a new group, and the bond breaks afterwards", "points": ["the reactants' complex", "saddle 1", "intermediate 1", "saddle 2", "intermediate 2", {"point": "saddle 8", "what": "Between the two ends of its descents, H22 moves from O10 to N5.", "unstable_mode_per_cm": "1074i", "that_mode_mostly_changes": ["N5–H22", "O10–H22"], "free_energy_at_25_C_kJ_per_mol": {"ωB97M-V": -5.0, "PBE0-D3(BJ)": 1.9, "r²SCAN-D4": -12.9, "LC-ωPBE-D3(BJ)": -4.9, "ωB97M-V in C-PCM": -0.1}, "energy_without_thermal_terms_by_ωB97M-V_kJ_per_mol": -93.0, "centre": "Si2", "centre's_charge": 1.91, "centre's_neighbours": [{"atoms": "Si2–N5", "group": "NH(Si), which leaves", "length_ang": 1.883, "bond_order": 0.52, "charge": -1.05, "hydrogen_bonds_accepted": 1}, {"atoms": "Si2–F1", "group": "F", "length_ang": 1.709, "bond_order": 0.49, "charge": -0.64, "hydrogen_bonds_accepted": 0, "angle_from_the_leaving_atom": 89}, {"atoms": "Si2–F3", "group": "F", "length_ang": 1.699, "bond_order": 0.51, "charge": -0.65, "hydrogen_bonds_accepted": 0, "angle_from_the_leaving_atom": 92}, {"atoms": "Si2–F4", "group": "F", "length_ang": 1.704, "bond_order": 0.52, "charge": -0.65, "hydrogen_bonds_accepted": 0, "angle_from_the_leaving_atom": 178}, {"atoms": "Si2–O7", "group": "OH", "length_ang": 1.737, "bond_order": 0.59, "charge": -0.91, "hydrogen_bonds_accepted": 1, "angle_from_the_leaving_atom": 89}, {"atoms": "Si2–O13", "group": "OH₂", "length_ang": 1.929, "bond_order": 0.38, "charge": -0.71, "hydrogen_bonds_accepted": 0, "angle_from_the_leaving_atom": 91}], "other_changing_bonds": [{"atoms": "N5–H22", "length_ang": 1.292, "bond_order": 0.44}, {"atoms": "O10–H22", "length_ang": 1.236, "bond_order": 0.42}]}, {"point": "intermediate 6", "what": "an adduct", "molecules": "Si₂H₈NO₂F₃ + OH⁻ + 4 H₂O", "free_energy_at_25_C_kJ_per_mol": {"ωB97M-V": -20.3, "PBE0-D3(BJ)": -16.0, "r²SCAN-D4": -28.9, "LC-ωPBE-D3(BJ)": -20.1, "ωB97M-V in C-PCM": -25.5}, "energy_without_thermal_terms_by_ωB97M-V_kJ_per_mol": -110.5, "centre": "Si2", "centre's_charge": 1.93, "centre's_neighbours": [{"atoms": "Si2–N5", "group": "NH₂(Si), which leaves", "length_ang": 1.978, "bond_order": 0.42, "charge": -0.94, "hydrogen_bonds_accepted": 0}, {"atoms": "Si2–F1", "group": "F", "length_ang": 1.698, "bond_order": 0.51, "charge": -0.65, "hydrogen_bonds_accepted": 0, "angle_from_the_leaving_atom": 86}, {"atoms": "Si2–F3", "group": "F", "length_ang": 1.702, "bond_order": 0.5, "charge": -0.63, "hydrogen_bonds_accepted": 0, "angle_from_the_leaving_atom": 88}, {"atoms": "Si2–F4", "group": "F", "length_ang": 1.69, "bond_order": 0.53, "charge": -0.64, "hydrogen_bonds_accepted": 0, "angle_from_the_leaving_atom": 177}, {"atoms": "Si2–O7", "group": "OH", "length_ang": 1.733, "bond_order": 0.58, "charge": -0.9, "hydrogen_bonds_accepted": 1, "angle_from_the_leaving_atom": 89}, {"atoms": "Si2–O13", "group": "OH₂", "length_ang": 1.829, "bond_order": 0.45, "charge": -0.73, "hydrogen_bonds_accepted": 0, "angle_from_the_leaving_atom": 89}]}, {"point": "saddle 9", "what": "Between the two ends of its descents, H21 moves from O13 to O11 and H30 moves from O11 to O10.", "unstable_mode_per_cm": "816i", "that_mode_mostly_changes": ["O11–H21", "O13–H21", "O10–H30", "O11–H30"], "free_energy_at_25_C_kJ_per_mol": {"ωB97M-V": -24.8, "PBE0-D3(BJ)": -23.6, "r²SCAN-D4": -38.9, "LC-ωPBE-D3(BJ)": -27.2, "ωB97M-V in C-PCM": -29.4}, "energy_without_thermal_terms_by_ωB97M-V_kJ_per_mol": -103.9, "note": "By ωB97M-V, with the thermal terms, it lies under a neighbouring minimum, and so is no barrier from that side.", "centre": "Si2", "centre's_charge": 1.93, "centre's_neighbours": [{"atoms": "Si2–N5", "group": "NH₂(Si), which leaves", "length_ang": 1.998, "bond_order": 0.4, "charge": -0.94, "hydrogen_bonds_accepted": 0}, {"atoms": "Si2–F1", "group": "F", "length_ang": 1.705, "bond_order": 0.5, "charge": -0.65, "hydrogen_bonds_accepted": 0, "angle_from_the_leaving_atom": 86}, {"atoms": "Si2–F3", "group": "F", "length_ang": 1.712, "bond_order": 0.49, "charge": -0.63, "hydrogen_bonds_accepted": 0, "angle_from_the_leaving_atom": 87}, {"atoms": "Si2–F4", "group": "F", "length_ang": 1.694, "bond_order": 0.52, "charge": -0.65, "hydrogen_bonds_accepted": 0, "angle_from_the_leaving_atom": 176}, {"atoms": "Si2–O7", "group": "OH", "length_ang": 1.74, "bond_order": 0.57, "charge": -0.9, "hydrogen_bonds_accepted": 1, "angle_from_the_leaving_atom": 90}, {"atoms": "Si2–O13", "group": "OH₂", "length_ang": 1.789, "bond_order": 0.5, "charge": -0.78, "hydrogen_bonds_accepted": 0, "angle_from_the_leaving_atom": 89}], "other_changing_bonds": [{"atoms": "O10–H30", "length_ang": 1.339, "bond_order": 0.33}, {"atoms": "O11–H21", "length_ang": 1.274, "bond_order": 0.37}, {"atoms": "O11–H30", "length_ang": 1.115, "bond_order": 0.53}, {"atoms": "O13–H21", "length_ang": 1.156, "bond_order": 0.47}], "other_imaginary_modes_counted_as_real_per_cm": ["14i"]}, "intermediate 3", "saddle 4", "the products' complex"], "barrier_at_25_C_kJ_per_mol": {"ωB97M-V": 65.4, "PBE0-D3(BJ)": 66.1, "r²SCAN-D4": 55.7, "LC-ωPBE-D3(BJ)": 58.8, "ωB97M-V in C-PCM": 74.2}}, "net_reaction": {"about": "That bond's reaction with the neutral reagent, between separate molecules in the continuum with no explicit water, each at 1 mol/L but for water, which is pure. Against eight measured equilibria, ωB97M-V's net reactions are 28 kJ/mol (109%) too favourable for the four in which HF replaces a borate's OH, and 6 (47%) off on average for the rest.", "smiles": "F[Si](F)(F)N[SiH3] + O >> N[SiH3] + O[Si](F)(F)F", "free_energy_at_25_C_kJ_per_mol": {"ωB97M-V": -30.4, "PBE0-D3(BJ)": -28.5, "r²SCAN-D4": -34.3, "LC-ωPBE-D3(BJ)": -26.5, "CCSD(T)": -30.7, "ωB97M-V in C-PCM": -35.9}, "energy_without_thermal_terms_by_ωB97M-V_kJ_per_mol": -14.7}, "other_saddles_or_held_points": {"about": "These are the structures' own B3LYP-D4 energies, with no thermal terms, above the reactants' complex. None is on the paths above.", "list": [{"between": ["intermediate 1", "an adduct"], "is_a_saddle": true, "energy_kJ_per_mol": -15.9, "changing_bonds_ang": ["O–H 1.11", "O–H 1.40", "O–H 1.34", "O–H 1.08"]}, {"between": ["intermediate 5", "intermediate 1"], "is_a_saddle": true, "energy_kJ_per_mol": -14.9, "changing_bonds_ang": ["N–H 1.36", "O–H 1.18", "O–H 1.02"]}, {"between": ["intermediate 1", "an adduct"], "is_a_saddle": true, "energy_kJ_per_mol": -13.9, "changing_bonds_ang": ["O–H 1.42", "O–H 1.29", "O–H 1.07", "O–H 1.14"]}, {"between": ["intermediate 5", "an adduct"], "is_a_saddle": true, "energy_kJ_per_mol": -11.6, "changing_bonds_ang": ["N–H 1.36", "O–H 1.18"]}, {"between": ["intermediate 5", "a side reaction's product"], "is_a_saddle": true, "energy_kJ_per_mol": 25.2, "changing_bonds_ang": ["Si–F 2.42", "F–H 1.66"]}, {"between": ["the reactants' complex", "an adduct"], "is_a_saddle": true, "energy_kJ_per_mol": 28.1, "changing_bonds_ang": ["Si–O 2.29"]}, {"between": ["intermediate 1", "an adduct"], "is_a_saddle": true, "energy_kJ_per_mol": 32.0, "changing_bonds_ang": ["N–H 1.34", "O–H 1.19"]}, {"between": ["the reactants' complex", "an adduct"], "is_a_saddle": true, "energy_kJ_per_mol": 33.9, "changing_bonds_ang": ["Si–O 2.51"]}]}, "starts_in_the_search": 7642, "series": ["Si–NHSiH₃, with NH₂ or F on the centre, in which what changes is the number of F groups on the centre", "Si–NHSiH₃, with OH or F on the centre, in which what changes is the number of F groups on the centre", "SiF–NHSiH₃, with F or NHSiH₃ on the centre, in which what changes is the number of NHSiH₃ groups on the centre", "SiF₃ bound to N, in which what changes is the group that leaves", "SiF₃ bound to SiH₃ through a bridge, in which what changes is the bridge", "SiF₃–NHSiH₃ with each etchant"], "structures_ang": {"the separate cluster": ["F -2.493 -0.786 0.443", "Si -0.960 -1.150 0.191", "F -0.866 -1.523 -1.352", "F -0.737 -2.488 1.025", "N 0.131 0.044 0.590", "Si 0.981 1.204 -0.412", "H 0.312 0.137 1.595", "H 0.671 2.580 0.040", "H 0.517 0.998 -1.800", "H 2.444 0.985 -0.320"], "the reactants' complex": ["F -1.712 0.524 1.833", "Si -1.547 -1.084 1.736", "F -1.530 -1.518 3.291", "F -3.027 -1.540 1.279", "N -0.300 -1.544 0.815", "Si 0.403 -3.030 0.405", "O 2.022 1.250 -1.214", "O 0.555 2.474 2.212", "O 1.913 0.200 1.270", "O 0.424 3.408 -0.389", "O -1.964 2.020 -0.877", "O -0.610 -2.133 -3.453", "O -0.381 -0.112 -1.589", "H -0.579 -2.941 -2.919", "H 0.490 -3.998 1.540", "H -0.320 -3.743 -0.692", "H 1.795 -2.823 -0.087", "H 2.124 0.832 -0.315", "H -0.301 2.031 2.323", "H 0.500 2.883 1.312", "H 1.508 0.992 1.692", "H 1.148 -0.420 1.144", "H 1.061 2.765 -0.770", "H 2.874 1.150 -1.664", "H -2.249 1.799 0.024", "H -1.456 1.221 -1.170", "H -0.364 -0.616 -0.726", "H -0.515 -1.402 -2.795", "H -0.456 3.017 -0.599", "H 0.493 0.339 -1.617"], "saddle 1": ["F 0.168 -1.334 0.226", "Si -1.273 -1.668 -0.358", "F -2.168 -2.050 0.904", "F -1.092 -3.043 -1.150", "N -1.910 -0.526 -1.399", "Si -2.752 -0.684 -2.926", "O 0.752 1.160 -2.141", "O 2.752 0.650 1.134", "O 0.767 2.031 0.318", "O -0.742 -0.258 3.502", "O -1.431 0.940 1.090", "O 2.990 -0.392 -1.476", "O 1.936 -1.013 3.114", "H -2.027 0.373 -0.914", "H -2.320 0.413 -3.823", "H -4.220 -0.597 -2.739", "H -2.397 -1.997 -3.504", "H -0.030 0.585 -2.157", "H 1.971 1.267 0.840", "H 3.470 1.239 1.409", "H 0.837 2.987 0.447", "H 0.742 1.559 -1.205", "H -0.582 1.441 0.803", "H 0.190 -0.541 3.365", "H -1.000 0.168 2.652", "H -2.109 1.619 1.219", "H 2.209 0.097 -1.824", "H 3.023 -0.098 -0.539", "H 2.256 -0.418 2.385", "H 1.991 -1.908 2.747"], "intermediate 1": ["F -0.315 3.766 0.174", "Si -0.429 2.184 -0.269", "F -0.312 1.757 1.423", "F -0.562 2.644 -1.905", "N -1.992 1.417 -0.315", "Si -2.992 1.033 1.054", "O 2.500 -2.097 -0.566", "O 0.398 -0.607 2.683", "O 2.643 0.094 1.176", "O 0.028 -2.540 0.739", "O -1.329 -1.289 -1.346", "O 1.019 1.430 -0.607", "O 1.167 -0.569 -2.401", "H -2.512 1.590 -1.176", "H -3.154 2.157 2.012", "H -2.486 -0.141 1.803", "H -4.336 0.693 0.518", "H 3.182 -2.700 -0.899", "H 0.018 0.206 2.297", "H 1.975 -0.184 1.843", "H 2.741 -0.696 0.600", "H 1.531 1.018 0.131", "H -0.532 -2.125 0.039", "H 0.191 -1.312 2.021", "H -1.564 -0.401 -0.997", "H -0.518 -1.121 -1.874", "H 1.146 0.259 -1.852", "H 2.130 -1.633 -1.356", "H 0.925 -2.529 0.344", "H 1.439 -0.301 -3.292"], "saddle 2": ["F 1.831 0.466 -3.182", "Si 1.410 0.717 -1.597", "F 2.953 0.525 -0.922", "F 1.729 2.379 -1.616", "N 1.020 -0.926 -1.040", "Si 2.214 -2.123 -0.678", "O 1.070 1.599 1.013", "O 1.242 -0.375 3.082", "O -2.490 -0.409 -1.786", "O -2.917 -0.013 0.843", "O -1.618 2.382 1.220", "O -0.560 -1.417 1.347", "O -0.265 1.075 -1.734", "H -0.056 -1.128 0.548", "H 2.855 -1.889 0.641", "H 1.519 -3.439 -0.610", "H 3.301 -2.254 -1.686", "H 0.127 1.862 1.094", "H -2.906 -0.171 -0.140", "H 1.200 0.940 1.725", "H -0.445 1.993 -1.979", "H 0.174 -1.300 -1.472", "H -3.812 -0.229 1.146", "H 2.038 -0.915 2.961", "H -1.823 2.725 2.103", "H 0.547 -0.828 2.538", "H -1.423 -0.953 1.278", "H -3.100 0.008 -2.413", "H -1.660 0.141 -1.823", "H -2.154 1.557 1.137"], "intermediate 2": ["F 0.653 -0.060 3.333", "Si -0.164 -0.533 1.896", "F -1.221 0.812 2.100", "F -1.173 -1.538 2.841", "N -0.991 -0.921 0.320", "Si -2.635 -0.490 0.018", "O 1.021 0.787 1.034", "O -0.883 2.582 -2.296", "O 2.667 -0.001 -0.986", "O -0.432 2.941 0.376", "O 2.262 -2.635 -0.585", "O 0.090 0.070 -2.085", "O 1.046 -1.751 1.595", "H -0.803 -1.887 0.046", "H -3.599 -0.778 1.119", "H -2.775 0.951 -0.313", "H -3.102 -1.262 -1.169", "H 0.552 1.605 0.710", "H 3.590 0.294 -1.002", "H -1.821 2.518 -2.530", "H 2.680 -0.992 -0.921", "H -0.249 -0.255 -1.202", "H -0.677 2.865 -0.581", "H -1.168 2.533 0.863", "H 1.603 -2.947 -1.224", "H 1.739 -2.359 0.221", "H -0.554 1.642 -2.280", "H 1.051 0.169 -1.934", "H 1.670 -1.833 2.328", "H 1.621 0.474 0.310"], "saddle 3": ["F -0.533 0.552 -2.352", "Si 0.753 0.674 -1.213", "F 1.884 0.348 -2.439", "F 0.854 2.344 -1.515", "N 0.499 -1.153 -0.822", "Si 1.863 -2.053 -0.165", "O 1.979 0.747 0.034", "O 1.844 1.033 2.682", "O -3.285 0.404 -2.194", "O -3.761 -1.653 -0.350", "O -0.054 2.841 2.013", "O -1.421 -1.175 0.792", "O -0.568 1.118 0.060", "H -0.476 -1.274 0.027", "H 1.951 -1.851 1.297", "H 1.570 -3.494 -0.401", "H 3.165 -1.759 -0.804", "H 2.809 1.131 -0.279", "H -3.476 -0.333 -1.569", "H 1.938 0.875 1.701", "H -0.350 1.807 0.753", "H 0.134 -1.623 -1.656", "H -3.722 -2.524 -0.772", "H 2.719 1.324 2.980", "H 0.349 3.667 1.704", "H -1.158 -1.522 1.658", "H -2.887 -1.552 0.127", "H -2.310 0.468 -2.206", "H -1.001 0.321 0.515", "H 0.692 2.313 2.397"], "intermediate 3": ["F 2.403 -0.183 -2.147", "Si 1.722 0.507 -0.723", "F 3.210 0.231 0.090", "F 2.256 2.051 -1.204", "N 1.260 -1.368 -0.171", "Si 1.605 -2.688 -1.333", "O 0.997 1.098 0.766", "O -0.899 -0.144 2.343", "O -2.426 0.246 -0.917", "O -1.720 -2.012 0.395", "O -0.527 3.328 0.547", "O -2.688 1.810 1.420", "O 0.173 0.648 -1.504", "H 1.747 -1.546 0.714", "H 3.060 -2.789 -1.546", "H 1.121 -3.949 -0.716", "H 0.850 -2.442 -2.576", "H 1.677 1.276 1.431", "H -2.111 -1.264 -0.130", "H -0.200 0.268 1.777", "H -1.471 0.429 -1.122", "H 0.260 -1.407 0.069", "H -2.439 -2.646 0.536", "H -1.223 -0.894 1.800", "H 0.081 2.542 0.612", "H -2.006 2.465 1.141", "H -2.153 1.119 1.875", "H -2.625 0.830 -0.150", "H 0.242 0.516 -2.459", "H -0.178 3.969 1.183"], "saddle 4": ["F 0.375 -1.036 -2.968", "Si 0.279 -1.220 -1.314", "F 0.991 0.324 -1.177", "F -0.822 -2.476 -1.583", "N -1.980 0.460 -2.111", "Si -3.460 -0.416 -1.976", "O 1.602 -2.159 -0.958", "O 0.967 -0.895 2.542", "O 3.295 -1.182 1.042", "O -0.519 -0.868 0.170", "O -1.083 1.694 0.872", "O 2.925 1.540 0.367", "O 1.111 1.926 2.468", "H -1.684 0.760 -3.039", "H -3.468 -1.476 -3.013", "H -3.536 -1.018 -0.622", "H -4.700 0.396 -2.160", "H -1.791 1.198 -1.434", "H 2.547 -1.182 1.685", "H 1.056 0.066 2.711", "H 3.361 -0.232 0.800", "H 2.241 -1.791 -0.305", "H -1.253 -1.474 0.348", "H 0.425 -0.931 1.721", "H -0.915 0.752 0.611", "H -1.930 1.678 1.342", "H 2.387 1.780 1.155", "H 2.261 1.189 -0.259", "H 1.051 2.626 3.135", "H 0.266 1.964 1.949"], "the products' complex": ["F -3.409 -1.389 -1.033", "Si -2.154 -1.210 0.014", "F -2.436 -2.792 0.597", "F -1.947 0.395 -0.574", "N 1.005 -0.092 -2.048", "Si 0.166 0.766 -3.310", "O -0.637 -1.656 -0.483", "O -0.337 2.505 0.279", "O 1.113 -2.567 1.381", "O 1.755 -0.045 2.361", "O 2.266 1.507 0.195", "O -0.701 1.206 2.730", "O -2.477 -0.568 1.531", "H -1.355 0.561 2.375", "H -0.907 -0.103 -3.854", "H -0.419 1.993 -2.726", "H 1.043 1.159 -4.448", "H 0.478 -2.306 0.667", "H 1.845 -3.004 0.921", "H -0.104 -1.000 -1.022", "H 0.871 0.347 2.567", "H 1.535 0.491 -1.389", "H 1.616 -0.848 -2.365", "H 0.597 2.213 0.169", "H 2.172 0.931 1.001", "H -0.871 1.784 -0.110", "H 1.561 -0.955 2.034", "H -0.566 1.813 1.966", "H -2.702 -1.246 2.186", "H 2.998 2.112 0.386"], "saddle 5": ["F -3.535 -1.087 -0.838", "Si -1.933 -1.364 -0.370", "F -2.146 -2.977 -0.624", "F -2.326 -0.849 1.141", "N -0.175 -1.679 0.275", "Si 0.141 -3.129 1.245", "O -1.403 -0.387 -1.596", "O -1.129 2.317 1.558", "O 2.535 1.879 0.769", "O 0.594 0.324 1.615", "O 1.232 -0.358 -2.193", "O -1.312 2.419 -1.181", "O 1.427 2.298 -1.715", "H 0.183 -0.702 0.938", "H 0.291 -4.323 0.383", "H 1.400 -2.922 2.002", "H -0.976 -3.320 2.196", "H 0.488 -1.665 -0.511", "H -0.435 -0.383 -1.809", "H -0.670 3.088 1.922", "H 1.837 1.237 1.117", "H 3.343 1.353 0.679", "H -0.466 1.558 1.625", "H 0.730 0.032 2.528", "H 1.383 0.622 -2.096", "H 1.372 -0.551 -3.132", "H -1.477 1.473 -1.380", "H -1.285 2.448 -0.193", "H 0.465 2.426 -1.531", "H 1.849 2.220 -0.824"], "intermediate 4": ["F -3.324 -1.326 -1.393", "Si -1.764 -1.288 -0.772", "F -1.183 -0.905 -2.267", "F -1.900 -2.879 -0.371", "N 0.113 -1.470 -0.238", "Si 0.998 -2.947 -0.754", "O -2.098 -0.116 0.295", "O -0.928 3.074 -0.178", "O 2.023 1.910 1.277", "O -0.480 1.260 1.734", "O 0.328 -1.082 2.655", "O -0.208 1.882 -2.523", "O 1.911 0.633 -1.185", "H 0.168 -1.422 0.801", "H 0.703 -4.022 0.214", "H 0.561 -3.312 -2.117", "H 2.444 -2.634 -0.746", "H 0.658 -0.645 -0.565", "H -1.419 0.383 0.878", "H -1.872 3.284 -0.132", "H 1.074 1.680 1.532", "H 2.581 1.407 1.889", "H -0.773 2.401 0.552", "H -0.932 1.669 2.486", "H 1.267 -1.022 2.882", "H 0.061 -0.149 2.383", "H -0.547 2.312 -1.696", "H -0.713 1.057 -2.605", "H 1.246 1.143 -1.701", "H 2.006 1.122 -0.334"], "saddle 6": ["F -2.964 -1.950 -0.903", "Si -1.412 -1.536 -0.390", "F -0.863 -1.686 -1.933", "F -1.374 -2.885 0.555", "N 0.495 -1.337 0.107", "Si 1.574 -2.763 -0.037", "O -1.822 -0.087 0.186", "O -0.468 1.536 1.383", "O 2.271 1.743 1.117", "O -2.815 1.622 -1.686", "O 0.357 -0.462 2.968", "O -0.278 2.714 -1.084", "O 1.631 0.833 -1.523", "H 0.523 -1.022 1.094", "H 1.507 -3.503 1.239", "H 1.123 -3.604 -1.163", "H 2.950 -2.277 -0.282", "H 0.879 -0.554 -0.455", "H -1.169 0.666 0.765", "H -1.059 2.112 1.889", "H 1.298 1.731 1.289", "H 2.328 1.427 0.196", "H -2.543 0.943 -1.015", "H -2.893 1.132 -2.519", "H 1.247 -0.259 3.290", "H 0.063 0.362 2.488", "H -0.325 2.376 -0.151", "H -1.143 2.439 -1.460", "H 1.948 0.751 -2.434", "H 0.933 1.538 -1.532"], "intermediate 5": ["F 2.978 -0.325 -1.923", "Si 1.888 0.275 -0.837", "F 2.315 0.145 0.762", "F 2.669 1.777 -0.899", "N 1.366 -1.683 -0.624", "Si 0.962 -2.576 -2.125", "O 0.727 2.102 2.286", "O -1.510 0.455 2.635", "O -1.843 -0.609 -1.064", "O -0.882 -1.826 1.298", "O -0.479 2.853 -0.085", "O -2.870 1.517 0.420", "O 0.424 0.721 -1.248", "H 2.144 -2.160 -0.153", "H 2.202 -3.235 -2.586", "H -0.070 -3.590 -1.813", "H 0.461 -1.635 -3.144", "H 1.405 1.492 1.948", "H -1.684 -1.183 -0.288", "H -0.697 1.013 2.606", "H -0.968 -0.120 -1.169", "H 0.587 -1.718 0.057", "H -1.131 -2.608 1.811", "H -1.092 -1.040 1.869", "H 0.341 2.504 1.471", "H -2.139 2.147 0.230", "H -2.079 0.841 1.927", "H -2.642 0.745 -0.152", "H -0.094 2.068 -0.610", "H -0.288 3.650 -0.600"], "saddle 7": ["F -0.390 2.022 -1.065", "Si 0.607 0.846 -1.609", "F 1.980 1.676 -1.141", "F 0.918 1.038 -3.192", "N -1.413 0.095 -2.486", "Si -1.310 -1.531 -3.171", "O 0.736 -0.537 -0.878", "O 0.377 -1.378 3.070", "O 2.596 1.655 1.658", "O -1.875 1.284 1.362", "O 2.439 -1.033 1.123", "O -1.163 -1.307 0.753", "O 0.255 1.434 3.187", "H -1.716 0.803 -3.162", "H -0.030 -1.674 -3.897", "H -2.424 -1.775 -4.123", "H -1.399 -2.503 -2.062", "H -0.455 -1.067 0.074", "H 0.347 -0.407 3.236", "H -0.245 -1.493 2.317", "H 2.651 0.674 1.529", "H 2.400 1.971 0.758", "H -1.740 0.330 1.146", "H -1.551 1.747 0.572", "H 1.841 -0.852 0.341", "H 1.815 -1.264 1.845", "H -2.074 0.142 -1.705", "H -1.736 -1.963 0.330", "H -0.498 1.464 2.553", "H 1.056 1.601 2.637"], "saddle 8": ["F 1.374 0.211 -2.522", "Si 1.482 0.861 -0.946", "F 3.039 0.216 -0.727", "F 2.145 2.297 -1.580", "N 0.680 -0.703 -0.273", "Si 0.760 -2.184 -1.223", "O 1.367 1.563 0.639", "O -0.102 0.544 2.676", "O -2.278 0.055 -2.098", "O -1.714 -0.404 0.482", "O -1.998 2.256 0.560", "O 1.253 -1.836 3.086", "O -0.240 1.621 -1.369", "H 1.128 -0.885 0.631", "H 2.112 -2.483 -1.749", "H 0.368 -3.299 -0.319", "H -0.214 -2.132 -2.335", "H 1.780 2.435 0.700", "H -2.065 -0.739 -2.611", "H 0.484 0.985 2.008", "H -0.751 1.991 -0.598", "H -0.547 -0.565 0.107", "H -2.053 -1.229 0.859", "H -0.826 0.201 2.110", "H -1.639 2.580 1.399", "H 0.764 -0.986 2.956", "H 0.865 -2.440 2.436", "H -2.217 -0.227 -1.142", "H -0.898 1.026 -1.827", "H -2.055 1.271 0.671"], "intermediate 6": ["F 0.744 0.627 -2.899", "Si 1.325 0.895 -1.327", "F 2.867 0.318 -1.761", "F 1.752 2.481 -1.727", "N 0.800 -0.974 -0.950", "Si 2.126 -2.155 -0.665", "O 1.760 1.089 0.340", "O 0.676 0.253 2.629", "O -2.468 0.154 -1.706", "O -3.020 -0.086 0.756", "O -1.378 1.794 1.458", "O -0.958 -1.634 1.338", "O -0.374 1.422 -0.902", "H 0.149 -1.036 -0.142", "H 3.057 -1.616 0.341", "H 1.493 -3.389 -0.140", "H 2.787 -2.455 -1.949", "H 2.691 1.325 0.453", "H -2.813 0.041 -0.731", "H 1.170 0.537 1.812", "H -0.650 1.613 0.060", "H 0.239 -1.296 -1.747", "H -3.915 -0.207 1.102", "H 1.288 0.351 3.372", "H -0.758 1.359 2.077", "H -0.425 -1.083 1.946", "H -1.789 -1.095 1.166", "H -3.108 0.727 -2.152", "H -1.168 0.942 -1.328", "H -2.098 1.096 1.275"], "saddle 9": ["F 0.751 0.629 -2.892", "Si 1.307 0.938 -1.310", "F 2.853 0.333 -1.729", "F 1.766 2.508 -1.749", "N 0.784 -0.949 -0.913", "Si 2.111 -2.130 -0.658", "O 1.777 1.146 0.352", "O 0.688 0.226 2.594", "O -2.511 0.156 -1.784", "O -2.967 -0.068 0.777", "O -1.351 1.688 1.315", "O -0.971 -1.729 1.455", "O -0.348 1.461 -0.879", "H 0.152 -0.996 -0.095", "H 3.056 -1.600 0.341", "H 1.492 -3.371 -0.133", "H 2.753 -2.422 -1.953", "H 2.735 1.229 0.448", "H -2.817 0.058 -0.822", "H 1.182 0.542 1.786", "H -0.747 1.598 0.197", "H 0.203 -1.265 -1.698", "H -3.829 -0.006 1.212", "H 1.260 0.399 3.355", "H -0.738 1.289 1.967", "H -0.407 -1.147 2.003", "H -1.774 -1.174 1.252", "H -3.176 0.715 -2.213", "H -1.095 1.021 -1.368", "H -2.142 0.921 1.141"]}, "run_times": ["search by a learned potential (OrbMol-v2) plus a model of solvation (30 atoms): 693 s on 32 vCPUs (AMD EPYC).", "convergence of saddles, with the descents to their ends, by B3LYP-D4 in C-PCM water, in PySCF, 19 runs (30 atoms): 73 to 945 s each on 16 vCPUs (AMD EPYC, Intel Xeon).", "relaxation of the lowest candidates by B3LYP-D4 in C-PCM water, in PySCF, 10 runs (30 atoms): 51 to 662 s each on 16 vCPUs (AMD EPYC, Intel Xeon).", "vibrations by B3LYP-D4 in C-PCM water, in PySCF, 17 runs (30 atoms): 590 to 1,352 s each on 32 vCPUs (AMD EPYC, Intel Xeon).", "def2-TZVPD single points in PySCF, in four functionals in SMD water, and in ωB97M-V also in C-PCM and a vacuum, 21 runs (30 atoms): 580 to 1,381 s each on 8 vCPUs (AMD EPYC, Intel Xeon).", "search by a learned potential (OrbMol-v2) plus a model of solvation, 4 runs (3 to 10 atoms): 10 to 213 s each on 4 vCPUs (AMD EPYC).", "relaxation of the lowest candidates by B3LYP-D4 in C-PCM water, in PySCF, 5 runs (3 to 20 atoms): 16 to 267 s each on 4 vCPUs (AMD EPYC).", "vibrations by B3LYP-D4 in C-PCM water, in PySCF, 4 runs (3 to 10 atoms): 7 to 110 s each on 4 vCPUs (AMD EPYC).", "search by a learned potential (OrbMol-v2) plus a model of solvation (20 atoms): 803 s on 16 vCPUs (AMD EPYC).", "vibrations by B3LYP-D4 in C-PCM water, in PySCF (20 atoms): 323 s on 16 vCPUs (AMD EPYC).", "def2-TZVPD single points in PySCF, in four functionals in SMD water, and in ωB97M-V also in C-PCM and a vacuum, 5 runs (3 to 20 atoms): 18 to 290 s each on 4 vCPUs (AMD EPYC)."]}